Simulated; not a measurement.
{"formula": "Li2PbMg3O6", "space_group": "C2/m", "property": "Bader charges", "method": {"name": "r²SCAN, with Bader's analysis of the density", "program": "our DFT code", "known_error": "In our tests on over 100 crystals, our DFT code's and VASP's mean charges of an element differed by 0.01 e in the median, and by about 0.3 e at most, in perchlorates, where our DFT code's match a calculation with all the electrons."}, "notes": ["A Bader charge is not an oxidation state: in a salt it's usually smaller, and in an alloy it also counts how the atoms share the space.", "Our own script averages the atoms' charges, and gives any maximum of the density on a bond between two like atoms of a non-metal or metalloid to those atoms.", "The values leave out spin–orbit coupling.", "The remaining notes are on the crystal's structure and ground state.", "The gap in r²SCAN is typically 20 to 30% too narrow, by our tests."], "values": {"mean_charges_e": {"Li": 0.9, "Pb": 2.07, "Mg": 1.75, "O": -1.52}, "mean_basin_volumes_Å3": {"Li": 3.1, "Pb": 13.1, "Mg": 4.5, "O": 14.4}}, "structure": {"cell": {"a": 5.248, "b": 9.088, "c": 5.288, "beta": 109.15}, "sites": [["Li", "4g", 0, 0.3354, 0], ["Pb", "2a", 0, 0, 0], ["Mg", "2d", 0, 0.5, 0.5], ["Mg", "4h", 0, 0.172, 0.5], ["O", "4i", 0.2401, 0, 0.7382], ["O", "8j", 0.2465, 0.3359, 0.7329]], "relaxed_in": "r²SCAN", "starting_structure": "a calculated one from the Alexandria database"}, "ground_state": {"method": "r²SCAN", "program": "our DFT code", "energy_above_hull_meV_per_atom": 8, "magnetic_order": "none"}, "run_times": {"this_property": ["Our DFT code, r²SCAN single point with Bader charges (12 atoms, 288 k-points): 26 s on 4 vCPUs (Intel Xeon)."]}}